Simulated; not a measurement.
{"formula": "NbVCrMn", "space_group": "F-43m", "property": "plasma frequency and Fermi velocity", "method": {"name": "r²SCAN", "program": "The DFT code and BoltzTraP2 26.3.1", "known_error": "In our tests on 28 metals, its plasma frequencies missed the measured ones by 13% in the median and were mostly too high, most of all in the magnets Fe and FeSn, at 1.7 and 2.6 times the measured."}, "notes": ["BoltzTraP2 interpolated the bands from 145 irreducible k-points. The sums over the Fermi surface are at 300 K, without spin–orbit coupling. The plasma frequency is Drude's, unscreened. All electrons are taken to have one mean free path λ, which isn't calculated. Correlations that make electrons heavier are left out.", "These are the figures of the magnetic order that is given, and can change much with that order.", "The remaining notes are on the crystal's structure and ground state.", "r²SCAN puts the magnetic metals Cr, Fe and Co too low in energy beside many of their compounds, so one that has been made can seem unstable, most of all where that element is among its competing phases.", "r²SCAN can give a metal moments that are too large, or that the real one lacks, and can choose the wrong order."], "values": {"plasma_frequency_eV": 5.01, "rms_fermi_velocity_1e5_m_per_s": 4.86, "resistivity_times_mean_free_path_1e-16_ohm_m2": 10.9, "spin_polarisation_of_current_percent": -48}, "structure": {"cell": {"a": 6.03}, "sites": [["Nb", "4a", 0, 0, 0], ["V", "4b", 0.5, 0.5, 0.5], ["Cr", "4c", 0.25, 0.25, 0.25], ["Mn", "4d", 0.75, 0.75, 0.75]], "relaxed_in": "r²SCAN", "starting_structure": "a calculated one from the Alexandria database"}, "ground_state": {"method": "r²SCAN", "program": "dft", "energy_above_hull_meV_per_atom": 127, "magnetic_order": "ferrimagnetic"}, "notes_on_the_results": {"notes": ["The mean plasma frequency is 2.54 eV for the majority spin and 4.31 eV for the minority spin, which add in squares. In these sums the two spins have 0.11 and 0.45 states per eV and atom, with root-mean-square velocities of 5.66 and 4.65 × 10⁵ m/s. With one relaxation time, the current's spin polarisation is 48%, in favour of the minority spin."]}, "run_times": {"this_property": ["r²SCAN single point with band energies, 3 runs (4 atoms, 16×16×16 k-mesh, spin-polarised): from 20 s (bands at 145 k-points) to 22 s (bands at 320 k-points) on 4 vCPUs (AMD EPYC), summing to 63 s.", "BoltzTraP2, band interpolation and Boltzmann transport, 2 runs (4 atoms, 8 bands): 13 s (56 irreducible k-points) and 13 s (145 irreducible k-points) on 4 vCPUs (Intel Xeon).", "Together these used 5.9 vCPU-minutes."]}}